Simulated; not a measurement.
{"formula": "SnTe3", "space_group": "Cmcm", "property": "band gap", "method": {"name": "HSE06, without phonons or spin–orbit coupling", "program": "dft", "known_error": "In our tests HSE06 closed several narrow gaps, of up to 0.3 eV, and an optical one of 0.75 eV. A zero can also be false where the real crystal has a lower symmetry."}, "notes": ["The calculation keeps the crystal's symmetry, so it could miss a gap that needs orbitals or charges to order, or atoms to pair."], "caution": "The crystal's structure or ground state is in some doubt; see the notes after the results.", "values": {"band_gap_eV": 0.0, "band_gap_with_spin_orbit_eV": null}, "structure": {"cell": {"a": 4.355, "b": 27.063, "c": 4.337}, "sites": [["Sn", "4c", 0, 0.1876, 0.25], ["Te", "4c", 0, 0.0713, 0.25], ["Te", "4c", 0, 0.3012, 0.25], ["Te", "4c", 0, 0.4355, 0.25]], "relaxed_in": "r²SCAN+rVV10", "starting_structure": "a calculated one from the Alexandria database"}, "ground_state": {"method": "r²SCAN+rVV10", "program": "dft", "energy_above_hull_meV_per_atom": 66, "band_gap_eV": 0.0, "band_gap_with_spin_orbit_eV": 0.0, "magnetic_order": "none"}, "notes_on_the_results": {"notes": ["HSE06 with spin–orbit coupling wasn't run, since so plain a metal would have no gap with it either.", "The remaining notes are on the crystal's structure and ground state.", "Another structure of this formula, one from Alexandria in space group P4/mmm, lies 5 meV per atom below the crystal."]}, "run_times": {"this_property": ["HSE06 single point with band energies (8 atoms, 54 k-points, bands at 9 k-points): 25 s on 16 vCPUs (AMD EPYC)."]}}